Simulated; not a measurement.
{"formula": "Na6WO6", "space_group": "R-3", "property": "orbital make-up of the electronic states", "method": {"name": "r²SCAN, with Löwdin's projections of the states", "program": "our DFT code", "known_error": "In our tests on 61 crystals, our DFT code and VASP agreed within 0.05 eV on a centre and 1 point on a share nine times in ten, but another choice of orbitals often changes a share by 10 to 60% of itself, and typically moves a centre by 0.1 eV, or by 0.3 for an early metal's d and 0.7 for a metal's p."}, "notes": ["Our DFT code projects the states on free atoms' orbitals, made orthogonal by Löwdin's method, and our own script averages over energy, so counts and shares are approximate.", "A shell's centre is the mean energy of the middle 80% of its filled states, over all its element's atoms, and its marks are the means around their 10% and 90% points. Its count includes its share of the bonds, so a formally empty shell has one too.", "What a shell has below the lowest energy that is counted, as in the 2s bands of N, O and F, is left out, so its count can be short.", "Energies are from the valence-band top, and states are counted down to −12 eV. A shell may have gaps between its marks, so its centre is a mean and needn't be a level. Weight in a distant band can pull a mark far out, and the centre too.", "The shares of the highest filled and the lowest empty state are means over any states that are degenerate with them. Those within 0.3 eV can differ, since a flatter band nearby can outweigh that state.", "These states are calculated without spin–orbit coupling, which would split W 5d.", "The remaining notes are on the crystal's structure and ground state.", "In a wide-gap oxide of Ti, V, Nb, Ta, Mo or W, the gap in r²SCAN is typically 0 to 15% below the measured edge of absorption, by our tests."], "caution": "Some of these results are doubtful; see the notes after them.", "values": {"filled_shells": {"W 5d": {"electrons_per_atom": 3.1, "centre_eV": -3.58, "lower_mark_eV": -3.9, "upper_mark_eV": -3.3}, "O 2p": {"electrons_per_atom": 5.1, "centre_eV": -1.49, "lower_mark_eV": -3.6, "upper_mark_eV": -0.1}}, "shares_within_0.3_eV_of_the_valence_band_top_percent": {"O 2p": 98, "the rest": 2}, "shares_within_0.3_eV_of_the_conduction_band_bottom_percent": {"W 5d": 34, "O 2p": 11, "the rest": 55}, "shares_of_the_highest_filled_state_percent": {"O 2p": 99, "the rest": 1}, "shares_of_the_lowest_empty_state_percent": {"W 5d": 38, "O 2p": 6, "the rest": 56}}, "structure": {"cell": {"a": 8.847, "c": 7.362}, "sites": [["Na", "18f", 0.046, 0.2613, 0.6696], ["W", "3a", 0, 0, 0], ["O", "18f", 0.045, 0.1975, 0.154]], "relaxed_in": "r²SCAN", "starting_structure": "a calculated one, made by putting other elements into a structure from the Materials Project or the Crystallography Open Database and relaxing it with the learned potential PET-OMat"}, "ground_state": {"method": "r²SCAN", "program": "our DFT code", "energy_above_hull_meV_per_atom": 5, "magnetic_order": "none"}, "notes_on_the_results": {"notes": ["The rest of the states lies in shells that aren't named, such as most elements' outer s, or in no orbital, as between the atoms. At the conduction-band bottom it is so large that the named shells are a poor description. Most metals' empty p shells aren't projected on, so their neighbours' counts and shares take in part of that weight."]}, "run_times": {"this_property": ["Our DFT code, r²SCAN single point with density of states (13 atoms, 5×5×5 k-mesh, 11×11×11 k-mesh for the density of states): 26 s on 16 vCPUs (Intel Xeon)."]}}